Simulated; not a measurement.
{"formula": "Y6InAs2Se3", "space_group": "C2/m", "property": "plasma frequency and Fermi velocity", "method": {"name": "r²SCAN+rVV10", "program": "The DFT code and BoltzTraP2 26.3.1", "known_error": "In our tests on 28 metals, its plasma frequencies missed the measured ones by 13% in the median and were mostly too high, most of all in the magnets Fe and FeSn, at 1.7 and 2.6 times the measured."}, "notes": ["BoltzTraP2 interpolated the bands from 598 irreducible k-points. The sums over the Fermi surface are at 300 K, without spin–orbit coupling. The plasma frequency is Drude's, unscreened. All electrons are taken to have one mean free path λ, which isn't calculated. Correlations that make electrons heavier are left out."], "structure": {"cell": {"a": 18.084, "b": 4.069, "c": 8.381, "beta": 103.37}, "sites": [["Y", "4i", 0.168, 0, 0.0927], ["Y", "4i", 0.1705, 0, 0.576], ["Y", "4i", 0.4976, 0, 0.7408], ["In", "2a", 0, 0, 0], ["As", "4i", 0.3323, 0, 0.6642], ["Se", "2c", 0, 0, 0.5], ["Se", "4i", 0.3322, 0, 0.1692]], "relaxed_in": "r²SCAN+rVV10", "starting_structure": "a calculated one from the Alexandria database"}, "values": {"plasma_frequency_eV": 3.13, "rms_fermi_velocity_1e5_m_per_s": 5.79, "resistivity_times_mean_free_path_1e-16_ohm_m2": 30.3, "lowest_plasma_frequency_eV": 2.93, "highest_plasma_frequency_eV": 3.28, "resistivity_times_mean_free_path_along_best_axis_1e-16_ohm_m2": 27.0, "resistivity_times_mean_free_path_along_worst_axis_1e-16_ohm_m2": 35.3}, "ground_state": {"method": "r²SCAN+rVV10", "program": "dft", "energy_above_hull_meV_per_atom": 45, "magnetic_order": "none"}, "notes_on_the_results": {"notes": ["The plasma frequency is 3.28 eV at 25° from the normal to the ab plane, 3.17 along b and 2.93 at 3° from [10−1], with a root mean square of 3.13. On their own k-mesh, these sums have 0.28 states per eV and atom at the Fermi level.", "The resistivity times λ is 27.0 × 10⁻¹⁶ Ω m² at 11° from the normal to the ab plane, 29.6 along b and 35.3 at 11° from a, with a harmonic mean of 30.3."]}, "run_times": {"this_property": ["r²SCAN+rVV10 single point with band energies, 5 runs (12 atoms, 160 k-points): from 18 s (bands at 82 k-points) to 34 s (bands at 320 k-points) on 16 vCPUs (AMD EPYC), summing to 2.3 min.", "BoltzTraP2, band interpolation and Boltzmann transport, 3 runs (12 atoms, 4 bands): from 3 s (82 irreducible k-points) to 4 s (598 irreducible k-points) on 4 vCPUs (AMD EPYC), summing to 11 s.", "Together these used 37 vCPU-minutes."]}}